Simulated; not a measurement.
{"formula": "CoBO3", "space_group": "R-3c", "property": "point defect", "of": {"defect": "Si on B's site"}, "method": {"name": "DD-RSH-CAM supercell at one k-point, with the atoms held where r²SCAN left them after a search in PBEsol, and corrected for its size", "program": "VASP 6.6.1, with our DFT code for the band gap and the permittivities, and pydefect 0.10.1 for the correction", "known_error": "Seventeen donors' levels were 0.19 eV from measured ones on average, but the six deeper than 0.1 eV were 0.4 off and the worst 1.7."}, "notes": ["Charges from +1 to −1 were calculated, in a supercell of 110 atoms whose images lie 9.5 Å apart. There, at one mean-value k-point, away from Γ, VASP relaxed eight defect structures with PBEsol, and then, with r²SCAN, the best at each charge that the defect held. A relaxation stops, often at its first step in the second functional, once it is predicted to gain under 4 meV more in the first or 8 meV in the second, and that gain is counted. One that runs out of steps may have up to 50 meV left. The size correction (after Kumagai and Oba) uses a static permittivity of 8.8.", "The host's Co may turn high-spin beside a defect, which wasn't sought, so lower states may have been missed.", "The remaining notes are on the crystal's structure and ground state.", "The gap in r²SCAN is typically 20 to 30% too narrow, by our tests."], "caution": "Some of these results are doubtful; see the notes after them.", "values": {"stable_charges": null, "transition_levels": null}, "structure": {"cell": {"a": 4.448, "c": 13.652}, "sites": [["Co", "6b", 0, 0, 0], ["B", "6a", 0, 0, 0.25], ["O", "18e", 0.3086, 0, 0.25]], "relaxed_in": "r²SCAN", "starting_structure": "a calculated one from the Open Quantum Materials Database"}, "ground_state": {"method": "r²SCAN", "program": "our DFT code", "energy_above_hull_meV_per_atom": 42, "magnetic_order": "none"}, "notes_on_the_results": {"notes": ["VASP then ran DD-RSH-CAM on two of the defect's structures and on the perfect cell, with the atoms held. Those are the states that were stable in r²SCAN or might become so, and the hybrid hasn't tested any other charge. The valence-band top is the perfect cell's highest level, moved by r²SCAN's step from its k-point to the true top, and the gap of 5.1 eV is DD-RSH-CAM's by our DFT code. DD-RSH-CAM's share of exact exchange falls from 100% at short range to 15% at long range, which is the inverse of the crystal's electronic permittivity, and is half way between at 0.3 Å. Where a band edge is made of d levels whose shell isn't full, DD-RSH-CAM's gap can be far too wide: by 1 to 3 eV in the monoxides from MnO to NiO (Liu et al., 2020, J. Phys.: Condens. Matter 32, 015502). In our tests it is 0.7 eV too wide in TiO₂, whose shell is empty, and in LiCoO₂, whose cobalt has no moment, it is 6.5 eV where HSE06 gives 4.2.", "Its levels in DD-RSH-CAM aren't settled, since not every run finished soundly.", "Counting from the valence-band top, the study from r²SCAN's energies, in HSE06's gap of 3.3 eV, has (+1/0) at 1.54 eV. That puts (+1/0) 1.72 eV below HSE06's conduction-band bottom.", "These further numbers aren't settled. DD-RSH-CAM has only a state at a charge of +1, and so no level."]}, "run_times": {"this_property": ["Our DFT code, r²SCAN DFPT permittivity and Born charges with their ground state (10 atoms, 320 k-points, further k-points of its own for the field's response): 21 s on 16 vCPUs (Intel Xeon).", "Our DFT code, RPA@r²SCAN dielectric matrix at one q-point with its ground state (10 atoms, 9 k-points, 700 empty bands, 150 eV screening cutoff): 9 s on 4 vCPUs (Intel Xeon).", "Our DFT code, DD-RSH-CAM single point (10 atoms, 200 k-points): 31 s on 16 vCPUs (Intel Xeon).", "Our DFT code, DD-RSH-CAM's screened stand-in single point with band energies (10 atoms, 200 k-points, bands at 2 k-points): 43 s on 16 vCPUs (Intel Xeon).", "Our DFT code, r²SCAN single point (10 atoms, 100 k-points): 5 s on 4 vCPUs (Intel Xeon).", "Our DFT code, HSE06 single point with band energies (10 atoms, 200 k-points, bands at 2 k-points): 50 s on 16 vCPUs (Intel Xeon).", "Our DFT code, r²SCAN single point with band energies (10 atoms, 245 k-points, bands at 4 k-points): 5 s on 4 vCPUs (Intel Xeon).", "Our DFT code, r²SCAN DFPT Γ-point phonons, permittivity and Born charges with their ground state (10 atoms, 320 k-points, further k-points of its own for the field's response): 26 s on 16 vCPUs (Intel Xeon).", "pydefect, finite-size charge corrections, 7 runs: 2 to 3 s each on 4 vCPUs, summing to 20 s.", "Its runs, timed or not, include those on the perfect crystal, and the semilocal search for the defect's structures."]}}